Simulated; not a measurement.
{"formula": "CrB2", "space_group": "P6/mmm", "property": "relaxed structure and ground state", "method": {"name": "vdW-DF3-opt2", "program": "VASP 6.6.1", "in_general": "The crystal is relaxed with density functional theory in VASP, a plane-wave PAW code, using vdW-DF3-opt2, a nonlocal van der Waals functional, with spin. DFT starts from a learned potential's guess (PET-MAD or PET-OMat) where that lies near the starting structure, and from the starting structure too where the guess goes far. A few collinear magnetic orders are tried wherever a moment survives, and the relaxation keeps the starting symmetry unless such an order lowers it. All this is at 0 K, for perfectly ordered crystals, without zero-point energy, spin–orbit coupling or a Hubbard U. VASP gives the energies, forces and stresses, and our own optimiser moves the atoms and the cell, with the stress corrected for the finite cutoff.", "caveats": ["This functional's exchange is a GGA's, which makes a magnetic insulator's gap far too narrow, or closes it. In our test rev-vdW-DF2 gave NiCl₂ 1.0 eV, where HSE06 gave 4.2."]}, "notes": ["This functional's exchange is a GGA's, which makes a magnetic insulator's gap far too narrow, or closes it. In our test rev-vdW-DF2 gave NiCl₂ 1.0 eV, where HSE06 gave 4.2."], "caution": "Some of these results are doubtful; see the notes after them.", "structure": {"cell": {"a": 2.945, "c": 3.033}, "sites": [["Cr", "1a", 0, 0, 0], ["B", "2d", "1/3", "2/3", 0.5]], "relaxed_in": "vdW-DF3-opt2", "starting_structure": "a measured one from the Crystallography Open Database", "before_relaxation": {"space_group": "P6/mmm", "cell": {"a": 2.97, "c": 3.07}, "sites": [["Cr", "1a", 0, 0, 0], ["B", "2d", "1/3", "2/3", 0.5]]}}, "values": {"volume_Å3_per_atom": 7.6, "density_g_per_cm3": 5.36, "formation_energy_eV_per_atom": -0.35, "band_gap_eV": 0.0, "magnetic_order": "antiferromagnetic", "net_spin_moment_μB_per_formula_unit": 0.0, "largest_atomic_spin_moment_μB": 1.12}, "measured": ["Measured at an unlisted temperature: a = 2.970 Å and c = 3.070 Å (Post et al., Acta Metallurgica, 1954; COD 1510641). The relaxed volume is 2.9% smaller."], "notes_on_the_results": {"notes": ["Relaxed CrB₂: space group P6/mmm, 3 atoms in the primitive cell, 7.60 Å³ per atom, 5.36 g/cm³", "Neighbours: Cr has 12 B at 2.28 Å and 8 Cr (6 at 2.95 and 2 at 3.03 Å). B has 3 B at 1.70 Å and 6 Cr at 2.28 Å.", "Formation energy: −0.350 eV per atom, from antiferromagnetic bcc Cr (space group Im-3m) and α-rhombohedral B (space group R-3m).", "Magnetism: antiferromagnetic, with no net moment. Spins are opposed in 2/3 of the Cr–Cr pairs at 2.95 Å and in none at 3.03 Å. The spins form (110) layers 1.5 Å apart, two up and two down. The moments within atomic spheres, whose radii are about 0.4 of each atom's shortest bond and so grow with it, are Cr ±1.12 μB.", "This is the lowest state found from 13 collinear starts. On the structure relaxed from parallel spins, rougher runs with fewer k-points give the states these energies in meV per Cr, by the share of Cr–Cr pairs that are opposed: this order (2/3 at 2.95 Å, none at 3.02 Å and 1/3 at 5.11 Å), −39; 2/3 at 2.95 Å, none at 3.02 Å and 2/3 at 5.11 Å, −33; parallel, 0; 1/3 at 2.95 Å, all at 3.02 Å and 2/3 at 5.11 Å, +0.7. With each relaxed and with the full k-points, this state lies 39 meV per Cr below parallel spins. The list leaves out further states, from +9.6 up.", "By our own fit to the orders' energies, the couplings compete. So a non-collinear order, which this search leaves out, is likely to be lower.", "Band gap (vdW-DF3-opt2): none, so it is a metal. The density of states at the Fermi level, averaged over about 0.1 eV, is 0.47 per eV per atom."]}, "run_times": {"this_calculation": ["VASP, vdW-DF3-opt2 single point, 23 runs: from 12 s (3 atoms, 11×11×11 k-mesh, light settings) to 9.7 min (12 atoms, 2,000 k-points, spin-polarised) on 16 vCPUs, summing to 40 min.", "The learned potential PET-OMat, finite-difference Hessian to precondition DFT's relaxation, 12 runs: from 7 s (6 atoms) to 11 s (3 atoms) on 4 vCPUs, summing to 1.7 min.", "VASP, vdW-DF3-opt2 relaxation, 12 runs (spin-polarised): from 2.0 min (3 atoms, 10×10×10 k-mesh, 6 steps) to 44 min (12 atoms, 2,000 k-points, 4 steps) on 16 vCPUs, summing to 1.8 h.", "VASP, vdW-DF3-opt2 single point with band energies (12 atoms, 2,000 k-points, bands at 232 k-points, spin-polarised): 11 min on 16 vCPUs (AMD EPYC).", "Together these used 43 vCPU-hours."]}}